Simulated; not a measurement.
{"formula": "CaCoAgGe", "space_group": "P4/nmm", "property": "orbital make-up of the electronic states", "method": {"name": "r²SCAN, with Löwdin's projections of the states", "program": "our DFT code", "known_error": "In our tests on 61 crystals, our DFT code and VASP agreed within 0.05 eV on a centre and 1 point on a share nine times in ten, but another choice of orbitals often changes a share by 10 to 60% of itself, and typically moves a centre by 0.1 eV, or by 0.3 for an early metal's d and 0.7 for a metal's p."}, "notes": ["Our DFT code projects the states on free atoms' orbitals, made orthogonal by Löwdin's method, and our own script averages over energy, so counts and shares are approximate.", "A shell's centre is the mean energy of the middle 80% of its filled states, over all its element's atoms, and its marks are the means around their 10% and 90% points. Its count includes its share of the bonds, so a formally empty shell has one too.", "Energies are from the Fermi level, and states are counted down to −12 eV, or −17 for Ge 4s and Ge 4p. A shell may have gaps between its marks, so its centre is a mean and needn't be a level. Weight in a distant band can pull a mark far out, and the centre too.", "Densities of states are of both spins, and are converged to about 5%, except beside narrow peaks and in dips. Those at the Fermi level are averaged over about 0.1 eV, so beside a steep edge they take in its tail.", "The rest of the states lies in shells that aren't named, such as most elements' outer s, or in no orbital, as between the atoms. Most metals' empty p shells aren't projected on, so their neighbours' counts and shares take in part of that weight.", "The empty d shell of Ca is projected on for the shares, and not for the counts.", "The d shell of Ca is wide enough to take in part of the neighbours' states, so its weight at the Fermi level can be too high.", "The remaining notes are on the crystal's structure and ground state.", "r²SCAN puts the magnetic metals Cr, Fe and Co too low in energy beside many of their compounds, so one that has been made can seem unstable, most of all where that element is among its competing phases."], "caution": "The crystal's structure or ground state is in some doubt; see the notes after the results.", "values": {"filled_shells": {"Co 3d": {"electrons_per_atom": 8.0, "centre_eV": -1.88, "lower_mark_eV": -3.6, "upper_mark_eV": -0.8}, "Ag 4d": {"electrons_per_atom": 9.9, "centre_eV": -4.94, "lower_mark_eV": -5.9, "upper_mark_eV": -4.0}, "Ge 4s": {"electrons_per_atom": 1.6, "centre_eV": -9.06, "lower_mark_eV": -10.4, "upper_mark_eV": -5.0}, "Ge 4p": {"electrons_per_atom": 3.4, "centre_eV": -3.15, "lower_mark_eV": -4.8, "upper_mark_eV": -1.1}}, "states_at_the_fermi_level_per_eV_per_atom": 0.49, "mean_states_per_eV_per_atom_in_ranges_from_the_fermi_level": {"−1.5 to 0 eV": 0.82, "−0.3 to 0 eV": 0.35, "0 to 0.3 eV": 0.54, "0 to 1.5 eV": 0.57}, "shares_at_the_fermi_level_percent": {"Co 3d": 31, "Ca 3d": 23, "Ge 4p": 17, "Ag 4d": 2, "Ge 4s": 2, "the rest": 26}, "states_at_the_fermi_level_per_eV_per_atom_of_its_element": {"Ca 3d": 0.44, "Co 3d": 0.6, "Ag 4d": 0.034, "Ge 4s": 0.033, "Ge 4p": 0.33}}, "structure": {"origin_choice": 2, "cell": {"a": 3.901, "c": 10.22}, "sites": [["Ca", "2c", 0.25, 0.25, 0.2471], ["Co", "2a", 0.75, 0.25, 0], ["Ag", "2b", 0.75, 0.25, 0.5], ["Ge", "2c", 0.25, 0.25, 0.8785]], "relaxed_in": "r²SCAN", "starting_structure": "a calculated one from the Alexandria database"}, "ground_state": {"method": "r²SCAN", "program": "our DFT code", "energy_above_hull_meV_per_atom": 130, "magnetic_order": "antiferromagnetic", "kind_of_order_is_decided_in_this_method": false}, "notes_on_the_results": {"notes": ["Within 1.5 eV of the Fermi level the density of states, per eV and atom and averaged over about 0.1 eV, is highest (1.51) at −1.10 eV. It stays above half of that from −1.58 to −0.78 eV, which reaches beyond those 1.5 eV. Within 1.5 eV of the Fermi level it is lowest (0.27) at −0.30 eV.", "The remaining notes are on the crystal's structure and ground state.", "The magnetic order is undecided, since the lowest states are too close to rank with confidence. DFT often gives a metal weak moments that the real one lacks, so this one's may not be real."]}, "run_times": {"this_property": ["Our DFT code, r²SCAN single point with density of states, 2 runs (8 atoms, 324 k-points, 2,023-point k-mesh for the density of states, spin-polarised): 65 to 89 s each on 16 vCPUs.", "Of these, the runs added for the analysis of the shells (methods run: r²SCAN) used 17 vCPU-minutes.", "Of these, the runs added for the analysis of the Fermi level (methods run: r²SCAN) used 24 vCPU-minutes.", "A calculation may also rest on runs that weren't added for it."]}}